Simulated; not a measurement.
{"formula": "MoCoIr2", "space_group": "Cmcm", "property": "magnetic ground state among collinear orders", "method": {"name": "r²SCAN", "program": "dft", "known_error": "On metals of V to Ni other than oxides and halides in our tests, it told rightly whether a magnet has a net moment or is an antiferromagnet in 82 of 96, made strong magnets' net moments 14% too large on average, and gave moments to 13 of 22 that have no magnetic order. Its competing phases and elements may have used any of our builds. Put on one zero, their energies agreed within 0.13 meV per atom in nine of ten, but about one magnetic run in fifty ended in another state."}, "notes": ["The moments are spins alone, and a site's is that within a sphere whose radius is about 0.4 of its atom's shortest bond.", "The values with spin–orbit coupling rest on a further run, with no atom moved and the spins started along c. All the others leave it out.", "r²SCAN puts the magnetic metals Cr, Fe and Co too low in energy beside many of their compounds, so one that has been made can seem unstable, most of all where that element is among its competing phases.", "Plain r²SCAN's moments in the antiferromagnetic metals that we tested were about right where the measured ones are large, but 1 to 2 μB too high where those are about 2 μB or less. Plain r²SCAN also gives moments, small or large, to many metals that have no magnetic order."], "caution": "Some of these results are doubtful; see the notes after them.", "values": {"magnetic_order": "antiferromagnetic", "kind_of_order_is_decided_in_this_method": true, "net_moment_μB_per_formula_unit": 0.0, "site_moments_μB": {"Co": [1.6, -1.6], "Ir": [0.07, -0.07]}, "with_spin_orbit": {"sizes_of_spin_moments_μB": {"Co": 1.59}}, "without_it_on_the_same_k_points": {"sizes_of_spin_moments_μB": {"Co": 1.6}}, "list_of_orders": [{"order": "the ground state's order (spins opposed in all of the Co–Co pairs at 3.75 Å and none at 3.81 Å)", "energy_meV_per_magnetic_atom": -53}, {"order": "spins opposed in all of the Co–Co pairs at 3.75 Å and half at 3.81 Å", "energy_meV_per_magnetic_atom": -21}, {"order": "spins opposed in none of the Co–Co pairs at 3.75 Å and all at 3.81 Å", "energy_meV_per_magnetic_atom": -11.1}, {"order": "parallel spins", "energy_meV_per_magnetic_atom": 0}]}, "structure": {"cell": {"a": 5.42, "b": 9.347, "c": 4.303}, "sites": [["Mo", "4c", 0, 0.1708, 0.25], ["Co", "4c", 0, 0.6652, 0.25], ["Ir", "8g", 0.2458, 0.4109, 0.25]], "relaxed_in": "r²SCAN", "starting_structure": "a calculated one from the Open Quantum Materials Database"}, "ground_state": {"method": "r²SCAN", "program": "dft", "energy_above_hull_meV_per_atom": 33}, "notes_on_the_results": {"notes": ["By their coarse meshes of k-points, the list's energies can be several meV off.", "Spins are opposed in all of the Co–Co pairs at 3.76 Å and in none at 3.81 Å. The spins form alternating (101) layers, 1.7 Å apart.", "This is the lowest state found from ten collinear starts. The list's distances and energies, per Co, are from rougher runs with fewer k-points, on the structure relaxed from parallel spins. With the two compared states relaxed and with the full k-points, this state lies 54 meV per Co below parallel spins. The list leaves out further states, from +1.2 up."]}}